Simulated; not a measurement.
{"material": "SrHf₀.₅Ti₀.₅O₃/Ba₀.₅Ca₀.₅TiO₃ on Ba₀.₅Ca₀.₅TiO₃(001)", "family": "junctions of perovskite oxides", "design": {"substrate": "Ba0.5Ca0.5TiO3", "face": "001", "first": "SrHf0.5Ti0.5O3", "second": "Ba0.5Ca0.5TiO3"}, "junction": "SrHf₀.₅Ti₀.₅O₃/Ba₀.₅Ca₀.₅TiO₃ on Ba₀.₅Ca₀.₅TiO₃(001)", "structure": "perovskite", "substrate": "Ba₀.₅Ca₀.₅TiO₃", "face": "(001)", "method": {"program": "dft", "version": "0.2.0 for most permittivities and relaxations of superlattices", "settings": "PAW at 520 eV. Each layer is relaxed in r²SCAN as a strained bulk crystal. Its band edges are those of a dielectric-dependent hybrid, which is PBE0 with its share of exact exchange set once to the inverse of the layer's electronic permittivity in r²SCAN. r²SCAN adds the shifts from a finer k-mesh and from spin–orbit coupling. The potentials at the atoms of an r²SCAN superlattice line up the two layers, whose middles are held while the interfaces relax, and the barriers are the mean of its two interfaces'."}, "check_against_measurements": {"summary": "The barrier for holes was compared with five measured junctions (Schafranek et al., 2011; Treske et al., 2015; Baniecki et al., 2017; Kim et al., 2019; Hoffmann et al., 2026), which are too few for a verdict. Two of the five are photoemission values that their authors think 0.3 and 0.4 eV too small, and two more junctions were left out since laboratories disagree. Its mean error was 0.58 eV in a value, more than the measured values' mean size of 0.34 eV, and 0.43 eV in a change between two junctions, which beats predicting no change (0.73 eV) only through one of the five. Two barriers calculated as 1.1 eV were measured as 0.16 and 0.30 eV, and one calculated as −0.54 eV as 0.15 eV. HSE06, which hadn't been chosen beforehand, did better on the same five, with 0.37 eV in a value and 0.16 eV in a change. The barrier for electrons did worse than predicting no change, with a mean error of 1.2 eV on six junctions, whose values were derived from valence offsets and gaps, or from tunnelling fits that their authors call underestimates (Kim et al., 2017 and 2019; Cho et al., 2021). Alloys and the gaps are unchecked.", "properties": {"barrier for holes": {"bar": "missed, with too few cases, an error in a change of 0.43 eV, against a bar of 0.35 and 0.73 for predicting no change, and an error in a value of 0.58 eV, against a bar of 0.17", "least_change_taken_as_resolved": "0.75 eV"}}, "failed": {"barrier for electrons": "an error in a change of 0.83 eV, against a bar of 0.13 and 0.27 for predicting no change"}}, "warnings": "An alloy is one small ordered cell, the interfaces are undoped, and the atoms don't vibrate. Whether a layer could be grown, or would relax its strain, separate or take another structure, is untested. Each bulk layer keeps a centre of inversion, so a ferroelectric is calculated unpolarised. The superlattice's free planes can polarise. In five junctions with a titanate, barring their moves in the plane changed the r²SCAN line-up by up to 0.05 eV. Relaxed in the DFT code's r²SCAN, eleven alloys' lattice constants lay from 0.1% below to 0.8% above the interpolated ones, so an alloy's strains can be out by that much. Two B cations in equal amounts are in rock-salt order, whose gap may be far from a random alloy's. The layers share an AO plane at one interface and a BO₂ plane at the other, and the barriers are the mean of the two. Those planes leave no charge even where the cations' valences differ, so any electron gas is left out.", "definitions": "The barrier for electrons is the second layer's conduction edge less the first's, and that for holes is the first's valence edge less the second's. Of the four methods, the last is the result, and the only one that the check against measurements speaks of. The substrate only sets the lattice in the plane. Strain is positive under tension, against a lattice that in an alloy is interpolated linearly between calculated ones.", "barriers_from_the_first_layer_into_the_second_eV": {"r²SCAN": {"electrons": -0.745, "holes": -0.277}, "HSE06": {"electrons": -0.794, "holes": -0.292}, "dielectric-dependent hybrid": {"electrons": -0.924, "holes": -0.511}, "that hybrid with spin–orbit coupling": {"electrons": -0.903, "holes": -0.514}}, "calculated_alignment": "straddling (type I)", "layers": [{"material": "SrHf₀.₅Ti₀.₅O₃", "is_an_ordered_model_of_an_alloy": true, "strains_along_the_cell_vectors_in_the_plane_percent": [-2.25, -2.25], "principal_strains_in_the_plane_percent": [-2.25, -2.25], "strain_along_the_growth_percent": 2.22, "mean_bonds_A": {"Hf–O": 2.059, "Ti–O": 1.955}, "mean_B_O_B_angles_degrees": {"in the plane": 158.2, "across the plane": 179.8}, "electronic_permittivity_r2scan": 4.76, "share_of_exact_exchange": 0.21, "orbitals_of_the_edges_r2scan": {"valence": {"O 2p": 0.994}, "conduction": {"O 2p": 0.043, "Hf 5d": 0.229, "Ti 3d": 0.727}}, "gap_eV": {"r²SCAN": 3.323, "HSE06": 4.458, "dielectric-dependent hybrid": 4.831, "that hybrid with spin–orbit coupling": 4.806}, "structure_before_relaxing_A": {"symbols": ["O", "O", "O", "O", "O", "O", "O", "O", "O", "O", "O", "O", "Hf", "Ti", "Ti", "Hf", "Sr", "Sr", "Sr", "Sr"], "cell": [[5.525, 0.0, 0.0], [0.0, 5.525, 0.0], [0.0, 0.0, 8.102737]], "positions": [[1.243125, 1.519375, -0.202572], [4.005625, 1.243125, 0.202572], [1.519375, 4.281875, -0.202572], [4.281875, 4.005625, 0.202572], [0.276245, 0.0, 2.025684], [2.486255, 2.7625, 2.025684], [1.519375, 1.243125, 4.25394], [4.281875, 1.519375, 3.848797], [1.243125, 4.005625, 4.25394], [4.005625, 4.281875, 3.848797], [-0.276245, 0.0, 6.077053], [3.038745, 2.7625, 6.077053], [0.0, 0.0, 0.0], [2.7625, 2.7625, 0.0], [0.0, 0.0, 4.051368], [2.7625, 2.7625, 4.051368], [2.7625, 0.0, 2.025684], [0.0, 2.7625, 2.025684], [2.7625, 0.0, 6.077053], [0.0, 2.7625, 6.077053]]}, "structure_after_relaxing_A": {"symbols": ["O", "O", "O", "O", "O", "O", "O", "O", "O", "O", "O", "O", "Hf", "Ti", "Ti", "Hf", "Sr", "Sr", "Sr", "Sr"], "cell": [[5.525, 0.0, 0.0], [0.0, 5.525, 0.0], [0.000546, 0.000205, 8.170345]], "positions": [[1.156456, 1.687639, 8.167149], [3.837542, 1.155897, 0.002575], [1.688004, 4.369307, 8.16777], [4.36909, 3.837565, 0.003196], [0.00449, 0.000257, 2.085364], [2.758283, 2.762346, 1.999808], [1.606862, 1.075168, 4.088368], [4.450231, 1.606705, 4.082597], [1.075315, 3.9185, 4.087748], [3.918683, 4.450037, 4.081976], [5.521056, -5.2e-05, 6.084981], [2.767263, 2.762859, 6.170537], [-0.0, -0.0, 0.0], [2.7625, 2.7625, -0.0], [0.000273, 0.000102, 4.085172], [2.762773, 2.762602, 4.085172], [2.761926, 8.1e-05, 2.042577], [0.000846, 2.762521, 2.042595], [2.763619, 0.000123, 6.127767], [-0.000301, 2.762684, 6.12775]]}}, {"material": "Ba₀.₅Ca₀.₅TiO₃", "is_an_ordered_model_of_an_alloy": true, "strains_along_the_cell_vectors_in_the_plane_percent": [0.0, 0.0], "principal_strains_in_the_plane_percent": [0.0, 0.0], "strain_along_the_growth_percent": 0.47, "mean_bonds_A": {"Ti–O": 1.962}, "mean_B_O_B_angles_degrees": {"in the plane": 174.0, "across the plane": 169.6}, "electronic_permittivity_r2scan": 5.84, "share_of_exact_exchange": 0.171, "orbitals_of_the_edges_r2scan": {"valence": {"O 2p": 0.991, "Ti 3d": 0.006}, "conduction": {"O 2p": 0.01, "Ti 3d": 0.99}}, "gap_eV": {"r²SCAN": 2.302, "HSE06": 3.372, "dielectric-dependent hybrid": 3.396, "that hybrid with spin–orbit coupling": 3.39}, "structure_before_relaxing_A": {"symbols": ["O", "O", "O", "O", "O", "O", "O", "O", "O", "O", "O", "O", "Ti", "Ti", "Ti", "Ti", "Ba", "Ca", "Ba", "Ca"], "cell": [[5.525, 0.0, 0.0], [0.0, 5.525, 0.0], [0.0, 0.0, 7.813]], "positions": [[1.243125, 1.519375, -0.195338], [4.005625, 1.243125, 0.195338], [1.519375, 4.281875, -0.195338], [4.281875, 4.005625, 0.195338], [0.276231, 0.0, 1.95325], [2.486269, 2.7625, 1.95325], [1.243125, 1.519375, 4.101838], [4.005625, 1.243125, 3.711162], [1.519375, 4.281875, 4.101838], [4.281875, 4.005625, 3.711162], [-0.276231, 0.0, 5.85975], [3.038731, 2.7625, 5.85975], [0.0, 0.0, 0.0], [2.7625, 2.7625, 0.0], [0.0, 0.0, 3.9065], [2.7625, 2.7625, 3.9065], [2.7625, 0.0, 1.95325], [0.0, 2.7625, 1.95325], [2.7625, 0.0, 5.85975], [0.0, 2.7625, 5.85975]]}, "structure_after_relaxing_A": {"symbols": ["O", "O", "O", "O", "O", "O", "O", "O", "O", "O", "O", "O", "Ti", "Ti", "Ti", "Ti", "Ba", "Ca", "Ba", "Ca"], "cell": [[5.525, 0.0, 0.0], [0.0, 5.525, 0.0], [0.0, 0.0, 7.849369]], "positions": [[1.301945, 1.460567, 7.69142], [4.134883, 1.372382, 0.0003], [1.390117, 4.152618, 7.849069], [4.223055, 4.064433, 0.157949], [0.080583, 0.15938, 1.962342], [2.602591, 2.682211, 1.962342], [1.301945, 1.460567, 4.082634], [4.134883, 1.372382, 3.924385], [1.390117, 4.152618, 3.924985], [4.223055, 4.064433, 3.766736], [5.444417, -0.15938, 5.887027], [2.922409, 2.842789, 5.887027], [0.0, -0.0, 0.0], [2.7625, 2.7625, 0.0], [0.0, -0.0, 3.924685], [2.7625, 2.7625, 3.924685], [2.776122, -0.01368, 1.962342], [0.046719, 2.715646, 1.962342], [2.748878, 0.01368, 5.887027], [-0.046719, 2.809354, 5.887027]]}}], "superlattice": {"thicknesses_A": {"Ba₀.₅Ca₀.₅TiO₃": 21.6, "SrHf₀.₅Ti₀.₅O₃": 26.6}, "atoms_held": [1, 3, 6, 8, 11, 14, 17, 20, 23, 26, 29, 31, 34, 36, 39, 42, 45, 48, 51, 53, 56, 59, 63, 66, 70, 73, 76, 79, 82, 85, 89, 92, 95, 98, 102, 105, 108, 111, 115, 118], "structure_before_relaxing_A": {"symbols": ["O", "O", "O", "O", "O", "O", "O", "O", "O", "O", "O", "O", "O", "O", "O", "O", "O", "O", "O", "O", "O", "O", "O", "O", "O", "O", "O", "O", "O", "O", "O", "O", "O", "Ti", "Ti", "Ti", "Ti", "Ti", "Ti", "Ti", "Ti", "Ti", "Ti", "Ti", "Ba", "Ba", "Ba", "Ca", "Ca", "Ca", "Ba", "Ba", "Ca", "Ca", "Ca", "O", "O", "O", "O", "O", "O", "O", "O", "O", "O", "O", "O", "O", "O", "O", "O", "O", "O", "O", "O", "O", "O", "O", "O", "O", "O", "O", "O", "O", "O", "O", "O", "O", "O", "O", "O", "O", "O", "O", "Hf", "Hf", "Hf", "Ti", "Ti", "Ti", "Ti", "Ti", "Ti", "Ti", "Hf", "Hf", "Hf", "Sr", "Sr", "Sr", "Sr", "Sr", "Sr", "Sr", "Sr", "Sr", "Sr", "Sr", "Sr", "Sr"], "cell": [[5.525, 0.0, 0.0], [0.0, 5.525, 0.0], [0.001774, 0.000666, 48.139386]], "positions": [[1.30372, 1.461233, 47.981437], [1.301945, 1.460567, 7.69142], [1.301945, 1.460567, 15.540789], [4.134883, 1.372382, 7.849669], [4.134883, 1.372382, 15.699038], [1.391892, 4.153284, 48.139086], [1.390117, 4.152618, 7.849069], [1.390117, 4.152618, 15.698438], [4.223055, 4.064433, 8.007318], [4.223055, 4.064433, 15.856687], [0.080583, 0.15938, 1.962342], [0.080583, 0.15938, 9.811711], [0.080583, 0.15938, 17.66108], [2.602591, 2.682211, 1.962342], [2.602591, 2.682211, 9.811711], [2.602591, 2.682211, 17.66108], [1.301945, 1.460567, 4.082634], [1.301945, 1.460567, 11.932003], [1.301945, 1.460567, 19.781372], [4.134883, 1.372382, 3.924385], [4.134883, 1.372382, 11.773754], [4.134883, 1.372382, 19.623123], [1.390117, 4.152618, 3.924985], [1.390117, 4.152618, 11.774354], [1.390117, 4.152618, 19.623723], [4.223055, 4.064433, 3.766736], [4.223055, 4.064433, 11.616105], [4.223055, 4.064433, 19.465474], [5.444417, 5.36562, 5.887027], [5.444417, 5.36562, 13.736396], [2.922409, 2.842789, 5.887027], [2.922409, 2.842789, 13.736396], [2.922409, 2.842789, 21.585765], [0.0, 0.0, -0.0], [5.525, 5.525, 7.849369], [5.525, 5.525, 15.698738], [2.7625, 2.7625, 7.849369], [2.7625, 2.7625, 15.698738], [5.525, 5.525, 3.924685], [5.525, 5.525, 11.774054], [5.525, 5.525, 19.623423], [2.7625, 2.7625, 3.924685], [2.7625, 2.7625, 11.774054], [2.7625, 2.7625, 19.623423], [2.776122, 5.51132, 1.962342], [2.776122, 5.51132, 9.811711], [2.776122, 5.51132, 17.66108], [0.046719, 2.715646, 1.962342], [0.046719, 2.715646, 9.811711], [0.046719, 2.715646, 17.66108], [2.748878, 0.01368, 5.887027], [2.748878, 0.01368, 13.736396], [5.478281, 2.809354, 5.887027], [5.478281, 2.809354, 13.736396], [5.478281, 2.809354, 21.585765], [1.156047, 1.687485, 23.625155], [1.156593, 1.68769, 31.7955], [1.157139, 1.687895, 39.965845], [3.837679, 1.155948, 23.630926], [3.838225, 1.156153, 31.801271], [3.838771, 1.156358, 39.971616], [3.837542, 1.155897, 0.002575], [1.687595, 4.369153, 23.625776], [1.688141, 4.369358, 31.796121], [1.688687, 4.369563, 39.966466], [4.369227, 3.837616, 23.631547], [4.369773, 3.837821, 31.801892], [4.370319, 3.838026, 39.972237], [4.36909, 3.837565, 0.003196], [0.004627, 5.525308, 25.713715], [0.005173, 0.000513, 33.88406], [0.005719, 0.000718, 42.054405], [2.75842, 2.762397, 25.628159], [2.758966, 2.762602, 33.798504], [2.759512, 2.762807, 41.968849], [1.606999, 1.075219, 27.716719], [1.607545, 1.075424, 35.887064], [1.608091, 1.075629, 44.057409], [4.450368, 1.606756, 27.710948], [4.450914, 1.606961, 35.881293], [4.45146, 1.607166, 44.051638], [1.075452, 3.918551, 27.716099], [1.075998, 3.918756, 35.886444], [1.076544, 3.918961, 44.056789], [3.91882, 4.450088, 27.710327], [3.919366, 4.450293, 35.880672], [3.919912, 4.450498, 44.051017], [5.520647, 5.524794, 21.542987], [5.521193, 5.524999, 29.713332], [5.521739, 5.525204, 37.883677], [5.522285, 5.525409, 46.054022], [2.7674, 2.76291, 29.798888], [2.767946, 2.763115, 37.969233], [2.768492, 2.76332, 46.139578], [5.525137, 5.525051, 23.628351], [5.525683, 5.525256, 31.798696], [5.526229, 5.525461, 39.969041], [2.762637, 2.762551, 23.628351], [2.763183, 2.762756, 31.798696], [2.763729, 2.762961, 39.969041], [2.7625, 2.7625, 0.0], [5.52541, 5.525153, 27.713523], [5.525956, 5.525358, 35.883868], [5.526502, 5.525563, 44.054213], [2.76291, 2.762653, 27.713523], [2.763456, 2.762858, 35.883868], [2.764002, 2.763063, 44.054213], [2.762063, 5.525132, 25.670928], [2.762609, 5.525337, 33.841273], [2.763155, 5.525542, 42.011618], [0.000983, 2.762572, 25.670946], [0.001529, 2.762777, 33.841291], [0.002075, 2.762982, 42.011636], [2.76321, 5.524969, 21.585773], [2.763756, 5.525174, 29.756118], [2.764302, 5.525379, 37.926463], [2.764848, 5.525584, 46.096808], [5.524836, 2.762735, 29.756101], [5.525382, 2.76294, 37.926446], [5.525928, 2.763145, 46.096791]]}, "structure_after_relaxing_A": {"symbols": ["O", "O", "O", "O", "O", "O", "O", "O", "O", "O", "O", "O", "O", "O", "O", "O", "O", "O", "O", "O", "O", "O", "O", "O", "O", "O", "O", "O", "O", "O", "O", "O", "O", "Ti", "Ti", "Ti", "Ti", "Ti", "Ti", "Ti", "Ti", "Ti", "Ti", "Ti", "Ba", "Ba", "Ba", "Ca", "Ca", "Ca", "Ba", "Ba", "Ca", "Ca", "Ca", "O", "O", "O", "O", "O", "O", "O", "O", "O", "O", "O", "O", "O", "O", "O", "O", "O", "O", "O", "O", "O", "O", "O", "O", "O", "O", "O", "O", "O", "O", "O", "O", "O", "O", "O", "O", "O", "O", "O", "Hf", "Hf", "Hf", "Ti", "Ti", "Ti", "Ti", "Ti", "Ti", "Ti", "Hf", "Hf", "Hf", "Sr", "Sr", "Sr", "Sr", "Sr", "Sr", "Sr", "Sr", "Sr", "Sr", "Sr", "Sr", "Sr"], "cell": [[5.525, 0.0, 0.0], [0.0, 5.525, 0.0], [0.001774, 0.000666, 48.139386]], "positions": [[1.260806, 1.468184, 48.023878], [1.301945, 1.460567, 7.69142], [1.304693, 1.492917, 15.530882], [4.134883, 1.372382, 7.849669], [4.147013, 1.407506, 15.716576], [1.436161, 4.219004, 48.064644], [1.390117, 4.152618, 7.849069], [1.395648, 4.182265, 15.711809], [4.223055, 4.064433, 8.007318], [4.229782, 4.096502, 15.873327], [0.045424, 0.135627, 1.935905], [0.080583, 0.15938, 9.811711], [0.098003, 0.211671, 17.672743], [2.605572, 2.69285, 1.932471], [2.602591, 2.682211, 9.811711], [2.597962, 2.67721, 17.677306], [1.271996, 1.454843, 4.039024], [1.301945, 1.460567, 11.932003], [1.298368, 1.506336, 19.873316], [4.105898, 1.366752, 3.91035], [4.134883, 1.372382, 11.773754], [4.089057, 1.267715, 19.711226], [1.35221, 4.138988, 3.886379], [1.390117, 4.152618, 11.774354], [1.534905, 4.244612, 19.709978], [4.189388, 4.064544, 3.776622], [4.223055, 4.064433, 11.616105], [4.367026, 3.961438, 19.400039], [5.456059, 5.362326, 5.88163], [5.444417, 5.36562, 13.736396], [2.85332, 2.838228, 5.876907], [2.922409, 2.842789, 13.736396], [2.993962, 2.902369, 21.604654], [0.069894, 0.002985, -0.0756], [5.525, 5.525, 7.849369], [5.506141, 5.479171, 15.711304], [2.7625, 2.7625, 7.849369], [2.725659, 2.722339, 15.718103], [5.587897, 5.527873, 3.892593], [5.525, 5.525, 11.774054], [5.45371, 5.50151, 19.642593], [2.851506, 2.76044, 3.908087], [2.7625, 2.7625, 11.774054], [2.685279, 2.772644, 19.691464], [2.805569, 5.502253, 1.918559], [2.776122, 5.51132, 9.811711], [2.766363, 5.50022, 17.688483], [0.163735, 2.717153, 2.003641], [0.046719, 2.715646, 9.811711], [-0.028182, 2.665884, 17.5868], [2.76797, 0.014265, 5.873788], [2.748878, 0.01368, 13.736396], [5.589714, 2.831409, 5.900418], [5.478281, 2.809354, 13.736396], [5.404184, 2.831364, 21.483359], [1.137564, 1.705026, 23.318096], [1.156593, 1.68769, 31.7955], [1.15163, 1.692714, 39.963432], [3.825243, 1.159746, 23.638408], [3.838225, 1.156153, 31.801271], [3.83431, 1.154888, 39.974845], [4.030866, 1.283237, -0.110641], [1.687005, 4.376925, 23.655898], [1.688141, 4.369358, 31.796121], [1.687887, 4.370814, 39.977057], [4.362998, 3.841877, 23.741292], [4.369773, 3.837821, 31.801892], [4.367361, 3.839311, 39.990763], [4.249689, 4.001912, 0.078356], [0.079808, 5.614564, 25.695715], [0.005173, 0.000513, 33.88406], [0.020665, 0.025806, 42.071663], [2.658935, 2.673696, 25.604165], [2.758966, 2.762602, 33.798504], [2.747671, 2.739391, 41.982306], [1.618941, 1.0606, 27.772377], [1.607545, 1.075424, 35.887064], [1.603774, 1.077626, 44.129287], [4.451388, 1.597586, 27.697884], [4.450914, 1.606961, 35.881293], [4.45267, 1.609966, 44.092823], [1.082654, 3.916765, 27.697237], [1.075998, 3.918756, 35.886444], [1.071274, 3.920282, 44.07028], [3.941045, 4.425946, 27.635311], [3.919366, 4.450293, 35.880672], [3.911732, 4.460635, 44.030611], [5.400177, 5.283631, 21.565648], [5.49693, 5.50524, 29.706943], [5.521739, 5.525204, 37.883677], [5.471515, 5.467141, 46.105576], [2.779873, 2.782205, 29.788016], [2.767946, 2.763115, 37.969233], [2.792068, 2.829246, 46.145543], [5.51307, 5.537431, 23.614546], [5.525683, 5.525256, 31.798696], [5.524335, 5.527424, 39.98022], [2.763533, 2.788375, 23.595418], [2.763183, 2.762756, 31.798696], [2.75957, 2.761114, 39.974821], [2.839526, 2.747265, -0.03316], [5.542466, 5.530235, 27.70381], [5.525956, 5.525358, 35.883868], [5.522549, 5.521631, 44.084697], [2.762824, 2.752015, 27.696424], [2.763456, 2.762858, 35.883868], [2.766887, 2.766196, 44.066552], [2.772408, 5.520632, 25.668372], [2.762609, 5.525337, 33.841273], [2.752946, 5.532185, 42.028204], [0.015687, 2.758198, 25.64541], [0.001529, 2.762777, 33.841291], [-0.002471, 2.763211, 42.032677], [2.693513, 5.588726, 21.610068], [2.782153, 5.507871, 29.752748], [2.764302, 5.525379, 37.926463], [2.784917, 5.518881, 46.138203], [5.529251, 2.761209, 29.746305], [5.525382, 2.76294, 37.926446], [5.550047, 2.765964, 46.174692]]}}, "run_times": ["r²SCAN relaxation of a strained layer in the DFT code, 4 runs (20 atoms): 36 to 84 s each on 16 vCPUs (AMD EPYC, Intel Xeon).", "r²SCAN bands and permittivity of a strained layer in the DFT code, 2 runs (20 atoms): 98 to 193 s each on 16 vCPUs (AMD EPYC).", "r²SCAN, HSE06, dielectric-dependent hybrid and spin–orbit levels of a strained layer in the DFT code, 2 runs (20 atoms): 146 to 289 s each on 16 vCPUs (AMD EPYC).", "r²SCAN relaxation of the superlattice (120 atoms): 344 s on 16 vCPUs (AMD EPYC)."]}